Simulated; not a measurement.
{"step": "TaF5* + AlH2* → TaF4* + AlH2F*", "face": "Al₃Ta(110)", "about": "Part of a network of reactions for the thermal atomic layer deposition of Al3Ta on itself. The slab was cut from the crystal at rev-vdW-DF2's lattice (a = 3.846, c = 8.550 Å), and is 8.1 Å thick, with its lowest 57% of atoms held and Al outermost. In rev-vdW-DF2 it had the lowest surface energy of 23 endings of 9 low-index faces that aren't polar, each in its smallest cell, at chemical potentials midway between those of the film's equilibria with its two neighbouring solids. In rev-vdW-DF2's tests of this slab with Cl, CO and an adatom, a finer k-mesh than the energies' moved an energy of adsorption by up to 0.01 eV (0.7%), a wider cell (where the site was the same) by 0.01 eV (0.6%), and more held layers by 0.04 eV (2.3%), where the percentages are of those energies' mean size.", "method": "Plane-wave PAW DFT in our DFT code. rev-vdW-DF2 made the structures and vibrations, from starts that learned potentials proposed, and r²SCAN+rVV10, optB88-vdW and RPBE are single points on those structures. optB88-vdW is close kin to rev-vdW-DF2, so their agreement shows little, and RPBE has no dispersion, so it binds large fragments too weakly. A star marks what is adsorbed. Each fragment is alone in its cell on a clean face, where a film that grows is crowded and rough. Energies are electronic, with no zero-point energy unless they say so. The slab is Al66Ta18, with its lowest 48 atoms held, in a cell of 1.40 nm² by 25 Å, with a dipole correction. Its k-mesh is 2×2 shifted for structures and 3×3 for energies, which are extrapolated from a Gaussian smearing of 0.2 eV. Each energy had a search for lower electronic states. rev-vdW-DF2's also tested for a magnet, and the other methods have spin only where it found one. Wavenumbers are with the slab held still, so by the reduced mass the stretch of a bond to one of its atoms is too low, by up to about half where that atom is much the lighter. Reactants and products are each at their lowest found, and apart, from runs that aren't among those timed here. For a metal complex that any cycle doses, a whole silane, H2, O2, O3 and N2O, that is only among the forms in which it lands from the gas. Atoms count as bonded within 1.22 times the sum of their covalent radii plus 0.1 Å, and hollows of different stacking aren't told apart.", "search": "The learned potential PET-MAD began 18 scans and 40 guesses with the bonds half made, and refined the lowest, which it also tried at 24 other places. Another learned potential climbed from 32 copies of the lowest tops. DFT tried 2 of the lowest paths, and a lower one may exist. Moves between sites and conformers are taken to be faster than the step. One calculator jumped between all these structures, which is the likely cause of any warning on its trajectory's energy.", "known_errors": ["Against 15 barriers of small molecules on Ru, Rh, Ir and NiAl, derived from measurements (three are those of functionals that match molecular beams, one of them RPBE), the mean absolute error was 0.41 eV (46% of the mean size) in rev-vdW-DF2, 0.50 (55%) in r²SCAN+rVV10, 0.35 (39%) in optB88-vdW and 0.16 (18%) in RPBE. On average rev-vdW-DF2 put the 7 from the gas 0.56 eV (77%) too low, the 5 splittings on the surface 0.29 eV (31%) too low and the 3 recombinations 0.28 eV (22%) too high. In rev-vdW-DF2, 29 differences between them of over 0.2 eV (0.87 on average) were 58% off, and 86% had the right sign. So rev-vdW-DF2 missed our pass mark (0.2 eV and 25%, with differences under 50% off and 85% right in sign). RPBE met it. Trends between faces are barely tested. No measured case had a halogen, a precursor or a large ligand, or was on Mo or a silicide.", "In all 26 whole reactions that were checked against tabulated enthalpies (of metal halides, carbonyls and RuO₄), all four methods put the way from the gaseous precursor to the film too far uphill, by a mean 1.6 to 1.9 eV a molecule (47% to 57% of the mean size). Their spread doesn't show this error, and how it's shared among the steps is unknown.", "A random 162 steps were searched again on PET-MAD alone, about three times as hard and from another seed. In rev-vdW-DF2 its top was over 0.1 eV lower (about 14% of a typical barrier) in 24, and that much higher in 11. Only 10 of the lower ones were converged saddles that lead to the products, and those were at most 0.5 eV lower.", "As a test of the program alone, VASP made r²SCAN+rVV10 single points on the same structures for 1099 steps of smaller fragments without spin. Its barriers differed from our DFT code's by a mean 0.004 eV (0.6% of their mean size), and by at most 0.03."], "outcome": "The top is a saddle that was converged on DFT's forces, with a negative curvature along its mode. DFT relaxations from its two sides gave the structures before and after it. Those could stop at 0.05 eV/Å, so either may be a shelf and no true minimum.", "top_above_the_reactants_eV": {"rev-vdW-DF2": 0.07, "r²SCAN+rVV10": 0.1, "optB88-vdW": 0.07, "RPBE": 0.05, "range": "0.05 eV, of values near zero (0.03 eV without RPBE)"}, "reaction_energy_eV": {"rev-vdW-DF2": -0.77, "r²SCAN+rVV10": -0.73, "optB88-vdW": -0.77, "RPBE": -0.87, "range": "0.14 eV, 18% of their mean size (0.04 eV without RPBE)", "signs": "agree"}, "rates": {"about": "By transition-state theory, at kT/h over the highest in free energy of the top and the two sides, with no tunnelling, diffusion or count of equivalent paths. Where two fragments meet, a constant is per site, and is to be multiplied by both coverages. The adsorbate's atoms vibrate harmonically on a rigid slab, with imaginary modes and those under 50 cm⁻¹ raised to that, which understates the entropy of what is loosely bound.", "°C": [200, 300, 400], "forward": {"rev-vdW-DF2_zero_point_change_to_the_top_eV": -0.01, "rev-vdW-DF2_prefactor_over_the_top_at_300_°C_per_s": "5.5e+12", "log10_rate_constant_per_s": {"rev-vdW-DF2": [12.1, 12.2, 12.3], "r²SCAN+rVV10": [11.8, 12.0, 12.1], "optB88-vdW": [12.1, 12.3, 12.3], "RPBE": [12.3, 12.4, 12.5], "range": [0.5, 0.4, 0.4], "range_without_RPBE": [0.3, 0.3, 0.2]}}, "backward": {"rev-vdW-DF2_zero_point_change_to_the_top_eV": 0.0, "rev-vdW-DF2_prefactor_over_the_top_at_300_°C_per_s": "3.1e+12", "log10_rate_constant_per_s": {"rev-vdW-DF2": [3.5, 5.0, 6.2], "r²SCAN+rVV10": [3.6, 5.2, 6.3], "optB88-vdW": [3.5, 5.1, 6.2], "RPBE": [2.7, 4.4, 5.6], "range": [0.9, 0.8, 0.7], "range_without_RPBE": [0.1, 0.2, 0.1]}}}, "in_rev-vdW-DF2": {"apart": {"TaF5*": "Ta to 4 Al and 1 Ta; F to 1 Al (×4)", "AlH2*": "Al to 3 Al and 1 Ta; H to 1 Al", "AlH2F*": "Al to 3 Al and 1 Ta; F to 1 Al; H to 1 Al", "TaF4*": "Ta to 4 Al and 1 Ta; F to 1 Al (×4)"}, "along_the_path": {"before": {"eV_against_the_top_on_the_structures_mesh": -0.07, "parting_Ta1–F6_Å": 2.21, "forming_F6–Al7_Å": 3.16, "bonded": "Ta to 4 Al and 1 Ta; F to 1 Al (×4); Al to 3 Al and 1 Ta; H to 1 Al"}, "top": {"eV_against_the_top_on_the_structures_mesh": 0.0, "parting_Ta1–F6_Å": 2.62, "forming_F6–Al7_Å": 2.7, "bonded": "Ta to 4 Al and 1 Ta; F to 1 Al (×4); Al to 3 Al and 1 Ta; H to 1 Al"}, "after": {"eV_against_the_top_on_the_structures_mesh": -0.54, "parting_Ta1–F6_Å": 3.53, "forming_F6–Al7_Å": 1.83, "bonded": "Ta to 4 Al and 1 Ta; F to 1 Al (×4); Al to 3 Al and 1 Ta; H to 1 Al"}}, "at_the_top": {"bonds_to_the_slab_Å": {"Ta1–Ta(s)": [2.7], "Ta1–Al(s)": [2.97, 3.02, 3.03, 3.04], "F2–Al(s)": [2.0], "F3–Al(s)": [1.83], "F5–Al(s)": [1.95], "F6–Al(s)": [1.78], "Al7–Al(s)": [2.63, 2.83, 2.98], "Al7–Ta(s)": [2.7], "H8–Al(s)": [1.75]}, "own_bonds_Å": {"Ta1–F2": 2.02, "Ta1–F3": 2.14, "Ta1–F4": 1.89, "Ta1–F5": 2.04, "Ta1–F6": 2.62, "Al7–H8": 1.79, "Al7–H9": 1.59}, "bader_charge_e": -2.56, "bader_charges_e": {"Ta1": 1.68, "F2": -0.81, "F3": -0.85, "F4": -0.66, "F5": -0.82, "F6": -0.9, "Al7": 1.32, "H8": -0.86, "H9": -0.68}, "work_function_eV": {"clean": 4.01, "with_it": 4.41}, "d_band_centre_of_the_bonded_atoms_when_clean_eV": 0.47, "largest_move_of_a_slab_atom_Å": 0.18, "wavenumbers_cm-1": "141i 64 79 90 104 132 163 184 197 204 240 259 268 276 322 361 385 407 436 458 462 463 504 605 1168 1297 1864", "structure_Å": "Ta1 0.00 0.00 1.55; F2 1.46 1.35 1.91; F3 -0.87 -1.94 1.81; F4 -1.72 0.29 2.28; F5 1.51 -1.34 1.86; F6 -0.78 2.50 1.68; Al7 -2.45 4.61 1.41; H8 -1.24 5.88 1.77; H9 -3.07 4.31 2.85; Ta(s) 0.09 0.04 -1.15; Al(s) 1.59 -2.10 0.07; Al(s) -1.30 2.25 -0.01; Al(s) -1.31 -2.21 0.06; Al(s) 1.59 2.15 0.09; Ta(s) -2.62 4.30 -1.27; Al(s) -3.99 6.50 0.00; Al(s) -1.19 6.54 0.15"}}, "run_times": ["a search for a fragment's poses with the learned potential PET-MAD (90 atoms): 678 s on 16 vCPUs (AMD EPYC).", "a search for a step's saddles with the learned potential PET-MAD (93 atoms): 1,415 s on 16 vCPUs (AMD EPYC).", "rev-vdW-DF2 search for a saddle and its ends in our DFT code, with the learned potential PET-MAD choosing the steps (93 atoms): 564 s on 16 vCPUs (AMD EPYC).", "rev-vdW-DF2 relaxation of a slab in our DFT code (84 atoms): 35 s on 16 vCPUs (AMD EPYC).", "rev-vdW-DF2 single point on a slab in our DFT code, with a search for lower electronic states, 3 runs (84 to 93 atoms): 18 to 1,267 s each on 16 vCPUs (AMD EPYC, Intel Xeon).", "r²SCAN+rVV10 single point on a slab in our DFT code, with a search for lower electronic states, 2 runs (84 to 93 atoms): 126 to 235 s each on 16 vCPUs (AMD EPYC, Intel Xeon).", "optB88-vdW single point on a slab in our DFT code, with a search for lower electronic states, 2 runs (84 to 93 atoms): 29 to 252 s each on 16 vCPUs (AMD EPYC, Intel Xeon).", "RPBE single point on a slab in our DFT code, with a search for lower electronic states, 2 runs (84 to 93 atoms): 28 to 69 s each on 16 vCPUs (AMD EPYC, Intel Xeon).", "searches for saddles and their ends with a learned potential, and not DFT (93 atoms): 9 s on one shared H100.", "rev-vdW-DF2 force constants of an adsorbate by finite differences in our DFT code, 2 runs (93 atoms): 337 to 348 s each on 16 vCPUs (AMD EPYC)."]}